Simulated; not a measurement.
{"formula": "C12H10Br4Hg2N4", "space_group": "P-1", "property": "Seebeck coefficient against doping and temperature", "of": {"carriers": "electrons"}, "method": {"name": "Boltzmann equation at a constant relaxation time, on r²SCAN's bands with spin–orbit coupling and without rVV10", "program": "The DFT code and BoltzTraP2 26.3.1", "known_error": "In our only tests with gaps over 1 eV in r²SCAN, on three oxides and TiCoSb, whose gaps reach 2.2 eV, it fell short of all 14 measured coefficients, typically by a third. Our checks add no k-points between the lines that a note describes, so a value can occasionally be off by several times what they show, above all where many bands cross near an edge, as in a supercell."}, "notes": ["Each mass is that of one parabolic band with as many electrons and the same conductivity or Seebeck coefficient.", "The values without an axis are for grains of all orientations side by side. In so low a symmetry the axes are the conductivity's principal ones, which are found anew at each doping and temperature.", "While one sign of carrier conducts, the coefficient depends on how the relaxation time changes with energy, and not on its length. The second set of values has scattering in proportion to the density of states, which in doped crystals missed measurements by more, nearly always falling short, and sometimes had the wrong sign.", "The highest power factor is sought among the dopings of 10¹⁷ to 10²¹ per cm³ that give the coefficient the carriers' own sign, and leave the Fermi level within 0.5 eV of the gap.", "Doping only moves the Fermi level in the static crystal's bands, which is crude at 10²¹ per cm³. Phonon drag and polarons are left out, and whether the crystal can be so doped or so heated isn't calculated.", "The remaining notes are on the crystal's structure and ground state.", "The gap in r²SCAN+rVV10 is typically 20 to 30% too narrow, by our tests."], "structure": {"cell": {"a": 4.033, "b": 9.188, "c": 11.744, "alpha": 87.91, "beta": 88.44, "gamma": 87.64}, "sites": [["Hg", "2i", 0.1071, 0.1309, 0.217], ["C", "2i", -0.0017, 0.8317, 0.3554], ["C", "2i", 0.026, 0.6842, 0.3873], ["C", "2i", 0.1976, 0.589, 0.3161], ["C", "2i", 0.3023, 0.7929, 0.1884], ["C", "2i", 0.3391, 0.6445, 0.2153], ["C", "2i", 0.453, 0.8484, 0.0828], ["N", "2i", 0.1302, 0.8843, 0.2581], ["N", "2i", 0.423, 0.9838, 0.0518], ["H", "2i", 0.0894, 0.3515, 0.5327], ["H", "2i", 0.1357, 0.0908, 0.5911], ["H", "2i", 0.2238, 0.4732, 0.337], ["H", "2i", 0.4055, 0.2294, 0.9691], ["H", "2i", 0.4757, 0.5738, 0.1571], ["Br", "2i", 0.0672, 0.6488, 0.904], ["Br", "2i", 0.4505, 0.8206, 0.6199]], "relaxed_in": "r²SCAN+rVV10", "starting_structure": "a measured one from the Crystallography Open Database"}, "values": {"net_doping_per_cm3": [1e+18, 1e+19, 1e+20, 1e+21], "seebeck_coefficient_microvolt_per_K": {"300 K": [-671, -473, -278, -94], "600 K": [-719, -521, -322, -115], "900 K": [-729, -531, -331, -119]}, "seebeck_coefficient_with_scattering_by_density_of_states_microvolt_per_K": {"300 K": [-620, -423, -230, -79], "600 K": [-706, -508, -311, -123], "900 K": [-732, -534, -336, -133]}, "seebeck_coefficient_by_axis_microvolt_per_K": {"best conducting": {"300 K": [-665, -466, -270, -82], "600 K": [-710, -512, -313, -106], "900 K": [-722, -524, -324, -112]}, "second": {"300 K": [-687, -489, -295, -114], "600 K": [-735, -537, -338, -131], "900 K": [-741, -543, -343, -131]}, "third": {"300 K": [-668, -469, -273, -89], "600 K": [-714, -516, -317, -110], "900 K": [-724, -526, -327, -114]}}, "conductivity_over_relaxation_time_1e18_per_ohm_m_s": {"300 K": [0.0064, 0.064, 0.62, 5.0], "600 K": [0.0045, 0.045, 0.44, 3.7], "900 K": [0.0035, 0.035, 0.34, 2.8]}, "conductivity_over_relaxation_time_by_axis_1e18_per_ohm_m_s": {"best conducting": {"300 K": [0.012, 0.12, 1.1, 8.5], "600 K": [0.0077, 0.077, 0.75, 6.0], "900 K": [0.0057, 0.057, 0.55, 4.5]}, "second": {"300 K": [0.0055, 0.055, 0.54, 5.0], "600 K": [0.0045, 0.045, 0.44, 4.0], "900 K": [0.0037, 0.037, 0.36, 3.2]}, "third": {"300 K": [0.0021, 0.021, 0.2, 1.6], "600 K": [0.0014, 0.014, 0.14, 1.1], "900 K": [0.0011, 0.011, 0.1, 0.85]}}, "undoped_seebeck_coefficient_microvolt_per_K": {"900 K": -4}, "undoped_seebeck_coefficient_with_scattering_by_density_of_states_microvolt_per_K": {"900 K": -215}, "undoped_seebeck_coefficient_by_axis_microvolt_per_K": {"best conducting": {"900 K": -181}, "second": {"900 K": 686}, "third": {"900 K": -596}}, "undoped_conductivity_over_relaxation_time_1e18_per_ohm_m_s": {"900 K": 5e-05}, "undoped_conductivity_over_relaxation_time_by_axis_1e18_per_ohm_m_s": {"best conducting": {"900 K": 6.5e-05}, "second": {"900 K": 4.8e-05}, "third": {"900 K": 3.6e-05}}, "undoped_carriers_of_each_sign_per_cm3": {"900 K": 7400000000000000.0}, "fermi_level_above_the_conduction_band_bottom_eV": {"300 K": [-0.14, -0.08, -0.02, 0.07], "600 K": [-0.34, -0.22, -0.1, 0.04], "900 K": [-0.55, -0.37, -0.19, 0.02]}, "conductivity_mass_in_electron_masses": {"300 K": [4.4, 4.4, 4.5, 5.6], "600 K": [6.2, 6.2, 6.3, 7.6], "900 K": [8.1, 8.1, 8.3, 9.9]}, "seebeck_mass_in_electron_masses": {"300 K": [4.0, 4.0, 3.9, 3.3], "600 K": [2.9, 2.9, 2.8, 2.1], "900 K": [2.1, 2.1, 2.0, 1.5]}, "highest_power_factor_over_relaxation_time_1e10_W_per_m_K2_s": {"300 K": 6.3, "600 K": 6.7, "900 K": 5.6}, "doping_at_that_power_factor_per_cm3": {"300 K": 4e+20, "600 K": 4e+20, "900 K": 4e+20}, "seebeck_coefficient_at_that_power_factor_microvolt_per_K": {"300 K": -172, "600 K": -194, "900 K": -201}, "gap_of_these_bands_eV": 1.89}, "ground_state": {"method": "r²SCAN+rVV10", "program": "dft", "energy_above_hull_meV_per_atom": 279, "magnetic_order": "none"}, "notes_on_the_results": {"notes": ["The bands have a gap of 1.89 eV, against a gap of 1.93 eV without spin–orbit coupling.", "Within 0.3 eV of their bottom, the conduction bands have minima at Γ (one valley).", "The sums count the calculated bands' states within 1.2 eV of the band edges, with BoltzTraP2's limit on the Fermi function's argument (fd._FD_XMAX) set to 60. For the second set, our script finds the mean squared velocity at each energy in bins of 0.005 meV, on up to eight randomly shifted k-meshes.", "BoltzTraP2 interpolated the bands from 484 k-points that symmetry leaves distinct, and misses further points near the edges by about 1 meV. The crystal's lattice planes lie up to 11.7 Å apart, so each k-point near a band edge was put on a line of 12 across the zone, at right angles to those planes. As a check, the sums were repeated with lines of half as many, and with a Fourier series that is smoother from one line to the next, each time with other random shifts. That changes the given tables of Seebeck coefficients and conductivities by 2% or less, with a coefficient's size taken as at least 86 μV/K and at most 500.", "The undoped values hang on the gap, and the coefficient above all on the assumption that electrons and holes have the same relaxation time. At 900 K they hold only for a perfect crystal, since a real one's defects can outnumber so few carriers. At 300 and 600 K so few carriers cross the gap that they aren't given."]}, "run_times": {"this_property": ["r²SCAN single point (32 atoms, 20 k-points): 14 s on 4 vCPUs (AMD EPYC).", "r²SCAN single point (32 atoms, 96 k-points): 20 s on 16 vCPUs (AMD EPYC).", "r²SCAN single point with band energies, 3 runs (32 atoms, 20 k-points): from 8 s (bands at 37 k-points) to 15 s (bands at 107 k-points) on 16 vCPUs (AMD EPYC), summing to 31 s.", "r²SCAN+SOC single point with band energies, 2 runs (32 atoms, 20 k-points): 31 s (bands at 50 k-points) and 74 s (bands at 150 k-points) on 16 vCPUs (AMD EPYC).", "r²SCAN+SOC single point with band energies, 2 runs (32 atoms, 20 k-points, bands at 165 k-points): 1.8 to 4.6 min each on 16 vCPUs (Intel Xeon).", "BoltzTraP2, band interpolation and Boltzmann transport, 3 runs (32 atoms, 14 bands): from 9 s (244 irreducible k-points) to 15 s (484 irreducible k-points) on 4 vCPUs (AMD EPYC), summing to 37 s.", "BoltzTraP2, band interpolation and search for valleys (32 atoms, 14 bands, 160 irreducible k-points): 3 s on 4 vCPUs (AMD EPYC).", "Together these used 2.5 vCPU-hours."]}}